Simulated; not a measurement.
{"formula": "HfN0.733C0.267", "space_group": "Fm-3m", "property": "random alloy", "of": {"alloy": "HfN1-xCx", "x": 0.267}, "method": {"name": "r²SCAN on a special quasirandom cell of 60 atoms, at 0 K and without the entropy of mixing", "program": "The DFT code, and icet 4.0 for the arrangement", "known_error": "We have no test on such alloys, and in our tests on six alloys of two metals, the mixing energy missed the measured or fitted one by 17 meV per atom on average, and by 48 in Cu–Au."}, "notes": ["Neither end member was found to have moments, and the cell was calculated without spin.", "The distances are means over each shared site's 6 nearest atoms.", "The formation energy is relative to hcp Hf, graphite and N₂ molecules.", "Our list of phases has no other structure of this formula, so none was compared."], "structure": {"cell": {"a": 4.558}, "sites": [["Hf", "4a", 0, 0, 0], [{"N": 0.733, "C": 0.267}, "4b", 0.5, 0.5, 0.5]], "relaxed_in": "r²SCAN", "starting_structure": "one between the relaxed HfN and HfC, both begun in the structure of HfN, which is a measured one from the Crystallography Open Database"}, "values": {"mixing_energy_meV_per_atom": -51.2, "interaction_parameter_eV_per_shared_site": -0.524, "formation_energy_eV_per_atom": -1.719, "density_g_per_cm3": 13.46, "volume_Å3_per_atom": 11.84, "volume_above_vegards_law_percent": 0.1, "mean_nearest_neighbour_distances_Å": {"Hf–N": 2.28, "Hf–C": 2.26}}, "ground_state": {"method": "r²SCAN", "program": "dft", "energy_above_hull_meV_per_atom": 11}, "notes_on_the_results": {"notes": ["Among measured and predicted phases the hull is of Hf3CN2 (Immm) and HfN (P6_3/mmc), and lies 62 meV per atom below the end members in this structure, from which the mixing energy is taken.", "The mixing energy takes the end members on the cell's own k-points, and would be −51.1 meV per atom with them on their usual meshes. In our tests on small cells of metals, the k-points left errors of up to 4 meV per atom in the mixing energy.", "The structure is the supercell's average, in HfN's symmetry, and the atoms lie up to 0.04 Å from its sites. A learned potential took the relaxation's first steps, and DFT finished it.", "The HfN on the hull lies 39 meV per atom below a measured form, which is in space group Fm-3m (COD 1539063)."]}, "run_times": {"this_property": ["r²SCAN single point, 10 runs (2 atoms): from 1 s (13×13×13 k-mesh, light settings) to 22 s (4,500 k-points) on 4 vCPUs, summing to 63 s.", "r²SCAN single point (60 atoms, 150 k-points): 12 min on 16 vCPUs (AMD EPYC).", "r²SCAN relaxation, 4 runs (2 atoms): from 7 s (15×15×15 k-mesh, 4 steps) to 23 s (21×21×21 k-mesh, 2 steps) on 4 vCPUs, summing to 50 s.", "r²SCAN relaxation (60 atoms, 4×4×4 k-mesh, 5 steps): 28 min on 16 vCPUs (Intel Xeon).", "r²SCAN single point with band energies, 2 runs (2 atoms, 12×12×12 k-mesh): 4 s (bands at 256 k-points) and 5 s (bands at 298 k-points) on 4 vCPUs.", "r²SCAN single point with density of states (2 atoms, 18×18×18 k-mesh): 4 s on 4 vCPUs (Intel Xeon).", "r²SCAN+SOC single point with density of states (2 atoms, 18×18×18 k-mesh): 47 s on 4 vCPUs (Intel Xeon).", "The learned potential PET-MAD, first guess at the structure, which DFT may not use (2 atoms): 11 s on 4 vCPUs (Intel Xeon).", "The learned potential PET-MAD, relaxations of the shaken end members, with the choice of their supercell (60 atoms): 32 s on 4 vCPUs (Intel Xeon).", "icet and the learned potential PET-MAD, search for a special quasirandom structure, and its relaxation to start DFT from (60 atoms): 20 s on 4 vCPUs (Intel Xeon).", "Together these used 11 vCPU-hours.", "Of these, the runs added for a random alloy's supercell used 11 vCPU-hours.", "Its runs, timed or not, include those on its pure end members."]}}